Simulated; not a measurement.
{"formula": "Li2TiGeO5", "space_group": "P4/nmm", "property": "relaxed structure and ground state", "method": {"name": "r²SCAN+D3", "program": "dft", "in_general": "The crystal is relaxed with density functional theory in a plane-wave PAW code, using r²SCAN+D3, with spin. That is r²SCAN, a meta-GGA functional, with the D3(BJ) correction for dispersion forces. DFT starts from a learned potential's guess (PET-MAD or PET-OMat) where that lies near the starting structure, and from the starting structure too where the guess goes far. A few collinear magnetic orders are tried wherever a moment survives, and the relaxation keeps the starting symmetry unless such an order lowers it. All this is at 0 K, for perfectly ordered crystals, without zero-point energy, spin–orbit coupling or a Hubbard U. D3 adds an attraction between pairs of atoms, whose strength goes by their elements and their numbers of neighbours. It is used with Becke–Johnson damping and without its three-body term. D4 has one, but its pair terms differ too, since they depend on charges and have other fitted numbers. In the binding between layers, chains or molecules, that difference outweighed the triples in about half of 38 crystals that we compared. For some elements the pairs' strength can change abruptly with the number of neighbours, which put steps of up to 75 meV per atom in the energies of their measured crystals as we scaled the cells. Such steps turned up with Cr, Mn, Fe, Co, Ni, Ge, Mo, Tc, Ru, Pd, In, Sn, W, Re, Tl and Pb, though seldom with some of them."}, "notes": ["The dispersion term of r²SCAN+D3 can change abruptly with an atom's number of neighbours. As we scaled measured crystals' cells, this put steps of up to 5 meV per atom in the energies of some with Ge. We didn't check this crystal or its elements' references for such a step. One could make its cell and energy wrong."], "values": {"volume_Å3_per_atom": 10.57, "density_g_per_cm3": 3.74, "formation_energy_eV_per_atom": -2.56, "band_gap_eV": 4.14, "least_direct_gap_eV": 4.38, "magnetic_order": "none"}, "structure": {"origin_choice": 2, "cell": {"a": 6.591, "c": 4.381}, "sites": [["Li", "4d", 0, 0, 0], ["Ti", "2c", 0.25, 0.25, 0.3893], ["Ge", "2b", 0.75, 0.25, 0.5], ["O", "2c", 0.25, 0.25, 0.7782], ["O", "8i", 0.25, 0.5367, 0.2641]], "relaxed_in": "r²SCAN+D3", "starting_structure": "a calculated one from the Materials Project", "before_relaxation": {"space_group": "P4/nmm", "origin_choice": 2, "cell": {"a": 6.659, "c": 4.553}, "sites": [["Li", "4d", 0, 0, 0], ["Ti", "2c", 0.25, 0.25, 0.3956], ["Ge", "2b", 0.75, 0.25, 0.5], ["O", "2c", 0.25, 0.25, 0.7726], ["O", "8i", 0.25, 0.5364, 0.2685]]}}, "notes_on_the_results": {"notes": ["Relaxed Li₂TiGeO₅: space group P4/nmm, 18 atoms in the primitive cell, 10.57 Å³ per atom, 3.74 g/cm³", "Neighbours: Li has 6 O (4 at 2.03 and 2 at 2.52 Å). Ti has 5 O (1 at 1.70 and 4 at 1.97 Å) [TiO₅ square pyramid]. Ge has 4 O at 1.75 Å [GeO₄ tetrahedron]. O1 has 1 Ti at 1.70 Å and 4 Li at 2.52 Å. O2 has 1 Ge at 1.75 Å, 1 Ti at 1.97 Å and 2 Li at 2.03 Å. The shortest Li–Ti distance is 2.89 Å, Li–Ge 3.20 Å, Li–Li 3.30 Å and Ti–Ge 3.33 Å.", "Formation energy: −2.560 eV per atom, from bcc Li (space group Im-3m), ω-Ti (space group P6/mmm; r²SCAN+D3 puts this form 22 meV per atom lower than hcp Ti), Ge (space group Fd-3m) and O₂ molecules.", "Magnetism: no moments survive from a start with parallel spins.", "Band gap (r²SCAN+D3): 4.14 eV, indirect, from Γ to M. The least direct gap is 4.38 eV, at Γ."]}, "run_times": {"this_calculation": ["r²SCAN+D3 single point, 2 runs (18 atoms): 9 s (192 k-points) and 16 s (48 k-points, spin-polarised) on 4 vCPUs (Intel Xeon).", "r²SCAN+D3 relaxation (18 atoms, 48 k-points, 6 steps): 13 s on 4 vCPUs (Intel Xeon).", "r²SCAN+D3 single point with band energies, 3 runs (18 atoms, 48 k-points): from 8 s (bands at 12 k-points) to 17 s (bands at 60 k-points) on 4 vCPUs (Intel Xeon), summing to 33 s.", "s-dftd3, D3 dispersion energies at several volumes (18 atoms): 1 s on 4 vCPUs (AMD EPYC).", "Together these used 4.8 vCPU-minutes."]}}